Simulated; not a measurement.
{"formula": "BaGd2O4", "space_group": "Pnma", "property": "electronic permittivity and Born charges", "method": {"name": "HSE06 perturbation theory, with the ions held, on the structure from r²SCAN, in its magnetic order", "program": "dft", "known_error": "In our tests of HSE06 on 15 magnetic insulators, beside four in which it gave no value or didn't finish, the electronic permittivity was typically 6% from the measured one, and no crystal's mean error was much over 10%, except in two compounds of Eu, whose values were 20 and 51% too high."}, "notes": ["The structure's stability wasn't tested in HSE06.", "The remaining notes are on the crystal's structure and ground state.", "The gap in r²SCAN is typically 20 to 30% too narrow, by our tests.", "r²SCAN can choose the wrong magnetic order, or give one to a crystal that really has none."], "caution": "Some of these results are doubtful; see the notes after them.", "structure": {"cell": {"a": 10.5, "b": 3.514, "c": 12.259}, "sites": [["Ba", "4c", 0.2475, 0.25, 0.1483], ["Gd", "4c", 0.076, 0.25, 0.3887], ["Gd", "4c", 0.0773, 0.25, 0.8897], ["O", "4c", 0.071, 0.25, 0.575], ["O", "4c", 0.2897, 0.25, 0.8361], ["O", "4c", 0.3816, 0.25, 0.5187], ["O", "4c", 0.4826, 0.25, 0.2829]], "relaxed_in": "r²SCAN", "starting_structure": "a calculated one from the Materials Project"}, "values": {"electronic_permittivity": null, "refractive_index": null, "principal_refractive_indices": null, "birefringence": null, "reflectance_below_the_gap": null, "electronic_polarisability_Å3_per_formula_unit": null, "electronic_permittivity_tensor": null, "born_charges_e": null}, "ground_state": {"method": "r²SCAN", "program": "dft", "energy_above_hull_meV_per_atom": 0, "magnetic_order": "antiferromagnetic"}, "notes_on_the_results": {"notes": ["The numbers that follow are only as calculated, and are too unsure to count as results. The response to a field didn't converge with the k-points of our usual mesh, and a run on a finer one gave no result.", "Electronic permittivity ε∞, with the ions held: 3.84 along a, 3.98 along b and 3.89 along c, with a mean of 3.90. Well below the gap and above the vibrations, the mean gives a refractive index of 1.976, and the birefringence is 0.035.", "Born charges in e, as means over directions, with their range over an element's sites: Ba +2.69, Gd +3.83 to +3.89, O −2.61 to −2.58.", "The remaining notes are on the crystal's structure and ground state.", "An estimate puts this formula's other structure higher. It rests on a stored DFT result in the DFT code's r²SCAN."]}, "run_times": {"this_property": ["HSE06 single point (28 atoms, 6 k-points, spin-polarised): 2.4 min on 16 vCPUs (AMD EPYC).", "HSE06 DFPT permittivity and Born charges with their ground state (28 atoms, 6 k-points, spin-polarised): 32 min on 16 vCPUs (Intel Xeon).", "HSE06 DFPT permittivity and Born charges with their ground state, unfinished (28 atoms, 24 k-points, spin-polarised): 7.3 h on 16 vCPUs (AMD EPYC).", "Together these used 125 vCPU-hours."]}}